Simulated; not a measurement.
{"formula": "CsBi2", "space_group": "Fd-3m", "property": "relaxed structure and ground state", "method": {"name": "r²SCAN+D3", "program": "dft", "in_general": "The crystal is relaxed with density functional theory in a plane-wave PAW code, using r²SCAN+D3, with spin. That is r²SCAN, a meta-GGA functional, with the D3(BJ) correction for dispersion forces. DFT starts from a learned potential's guess (PET-MAD or PET-OMat) where that lies near the starting structure, and from the starting structure too where the guess goes far. A few collinear magnetic orders are tried wherever a moment survives, and the relaxation keeps the starting symmetry unless such an order lowers it. All this is at 0 K, for perfectly ordered crystals, without zero-point energy, spin–orbit coupling or a Hubbard U. D3 adds an attraction between pairs of atoms, whose strength goes by their elements and their numbers of neighbours. It is used with Becke–Johnson damping and without its three-body term. D4 has one, but its pair terms differ too, since they depend on charges and have other fitted numbers. In the binding between layers, chains or molecules, that difference outweighed the triples in about half of 38 crystals that we compared. For some elements the pairs' strength can change abruptly with the number of neighbours, which put steps of up to 75 meV per atom in the energies of their measured crystals as we scaled the cells. Such steps turned up with Cr, Mn, Fe, Co, Ni, Ge, Mo, Tc, Ru, Pd, In, Sn, W, Re, Tl and Pb, though seldom with some of them."}, "structure": {"origin_choice": 2, "cell": {"a": 9.698}, "sites": [["Cs", "8a", 0.125, 0.125, 0.125], ["Bi", "16d", 0.5, 0.5, 0.5]], "relaxed_in": "r²SCAN+D3", "starting_structure": "a calculated one from the Materials Project", "before_relaxation": {"space_group": "Fd-3m", "origin_choice": 2, "cell": {"a": 9.759}, "sites": [["Cs", "8a", 0.125, 0.125, 0.125], ["Bi", "16d", 0.5, 0.5, 0.5]]}}, "values": {"volume_Å3_per_atom": 38.0, "density_g_per_cm3": 8.02, "formation_energy_eV_per_atom": -0.383, "band_gap_eV": 0.0, "magnetic_order": "none"}, "notes_on_the_results": {"notes": ["Relaxed CsBi₂: space group Fd-3m, 6 atoms in the primitive cell, 38.00 Å³ per atom, 8.02 g/cm³", "Neighbours: Cs has 12 Bi at 4.02 Å and 4 Cs at 4.20 Å. Bi has 6 Bi at 3.43 Å and 6 Cs at 4.02 Å.", "Formation energy: −0.383 eV per atom, from bcc Cs (space group Im-3m) and rhombohedral Bi (space group R-3m).", "Magnetism: no moments. No lower state came from starting with parallel or opposed spins. The first, coarse run had moments, which died in the relaxation.", "Band gap (r²SCAN+D3): none, so it is a metal. The density of states at the Fermi level, averaged over about 0.1 eV, is 0.43 per eV per atom."]}, "run_times": {"this_calculation": ["r²SCAN+D3 single point, 8 runs: from 3 s (6 atoms, 5×5×5 k-mesh, light settings) to 19 s (12 atoms, 108 k-points, spin-polarised, light settings) on 4 vCPUs (AMD EPYC), summing to 69 s.", "r²SCAN+D3 relaxation, 3 runs (6 atoms, 4 steps): from 8 s (432 k-points) to 10 s (6×6×6 k-mesh, spin-polarised) on 4 vCPUs (AMD EPYC), summing to 28 s.", "r²SCAN+D3 single point with band energies, 2 runs (6 atoms, bands at 45 k-points): 6 s (6×6×6 k-mesh) and 6 s (432 k-points) on 4 vCPUs (AMD EPYC).", "s-dftd3, D3 dispersion energies at several volumes (6 atoms): 2 s on 4 vCPUs (AMD EPYC).", "Together these used 7.4 vCPU-minutes."]}}